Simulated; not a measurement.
{"material": "amorphous SiO₂/largely crystalline HfO₂ with an oxide layer of 50% La and 50% Pm", "family": "dipole layers between amorphous silica and largely crystalline hafnia", "design": {"dopant": "La", "codopant": "Pm", "share": 50}, "added_cations_1e14_per_cm2": {"La": 3.63, "Pm": 3.63}, "method": "Learned potentials made this structure. NEP89 quenched the two films, and PET-MAD relaxed them, and then, with every mass set to 25 u, melted the middle of the stack at 5000 K, held it at 3200 K for 4.5 ps, cooled it to 1400 K in 9 ps and then to 100 K, and relaxed it. r²SCAN in our DFT code at 500 eV (PAW, Γ point, dipole correction) then relaxed it for up to 12 steps, towards 0.12 eV/Å. Atoms tagged 0 stayed where the potentials put them, and those tagged 2 moved as one body. The undoped stacks' and crystalline oxides' values were calculated beforehand in our DFT code, with the same PAW files. A threshold shift is the vacuum step of a blank, which is the same stack with a layer of HfO₂, less this stack's. The learned potential is poor for open 4f shells, so it melted La in place of Pm, and only the DFT relaxation tells the two apart. There Pm is trivalent, with its 4f electrons held in the core, so their levels are left out of the gap.", "check_against_measurements": "This method missed its check: for six elements, differences between mean shifts were 0.32 V off, where 0.25 was allowed and predicting no change gives 0.44. That supports a large change's direction, and not its size. The other quantities are unchecked. No measured shift was compared for Pm.", "limits": "There is no silicon channel, gate metal or fixed charge, and the layer was put at the interface by hand. The potentials have no explicit long-range electrostatics. PET-MAD's energies favour large dipoles more than r²SCAN's do, so it probably exaggerates differences between layers. The slab's free faces can set its gap. The melt's height is fixed by an assumed volume for each oxide, which the added thickness mostly repeats.", "note": "This is one small glass. Its step scatters from glass to glass by 0.6 to 1.2 V, depending on the layer, so only the mean of many is a prediction. A state's shares are as our DFT code divides it among the atoms, and another division would give other shares.", "caution": "Some of these results are doubtful; see the notes after them.", "zero_of_the_shifts": "The blank only adds HfO₂ to HfO₂, which should shift nothing, yet its vacuum step lies 0.26 ± 0.05 V from that of the stack with no layer, for an unknown cause. So the zero of these shifts is unsure by about that much, and those from the blank were mostly more negative than the measured ones.", "threshold_shift_of_all_cells_V": {"mean": -0.675, "standard_error": 0.064, "cells": 128, "mean_from_the_stack_with_no_layer": -0.411}, "r2SCAN": {"vacuum_step_hafnia_less_silica_eV": -0.313, "slab_gap_eV": 3.976, "highest_filled_state_shares": {"O": 0.95, "Si": 0.0, "Hf": 0.05, "La": 0.0, "Pm": 0.0}, "lowest_empty_state_shares": {"O": 0.53, "Si": 0.07, "Hf": 0.02, "La": 0.21, "Pm": 0.17}, "threshold_shift_V": -1.382, "largest_force_left_eV_per_angstrom": 0.105, "dopants": {"La": {"effective_coordination_number": 5.71, "oxygen_bond_angstrom": 2.456, "share_of_its_oxygens_on_Si": 0.43, "share_of_its_oxygens_on_Hf": 0.48}, "Pm": {"effective_coordination_number": 5.28, "oxygen_bond_angstrom": 2.351, "share_of_its_oxygens_on_Si": 0.79, "share_of_its_oxygens_on_Hf": 0.11}}, "Si_O_Si_bridges": 41, "oxygens_on_one_Si": 14, "O_O_bonds": 0}, "structure_from_the_learned_potentials": {"cell_angstrom": [10.5, 10.5, 30.0], "elements": "O O O O O Si Si O O O O O O O Si O O Si O O O Si Si Si Si O O Si O O O Si O Si O O O O O O O Si O O O Si O Si O O Si Si O O Si O Si O O Si Si O O O Si O Si O O Si O Si O O O O Hf Hf O Hf Hf O O O O O O O O Hf O O Hf Hf O Hf O Hf Hf O O O Hf O Hf Hf O Hf O Hf O O O O Hf O Hf Hf O Hf O Hf O Hf O O O O O O O O O O O O O O O Hf Hf Hf O O La O Pm O O O La O O O La Pm Pm La O O O O Pm O", "tags": "00010000110000011110000101110100111110010010011010111110110100111001111021121221221111122221212221111121122211212212122211121112221211222121211211111111111111111111", "positions_angstrom": [[8.595, 2.858, 5.47], [7.49, 2.323, 7.78], [4.572, 2.184, 8.065], [10.336, 3.993, 11.742], [8.938, 7.068, 8.722], [7.246, 3.088, 6.371], [4.482, 1.883, 6.475], [7.182, 4.684, 6.654], [5.358, 6.99, 12.295], [3.474, 0.44, 10.0], [0.291, 10.341, 8.135], [3.583, 8.041, 6.018], [9.866, 8.601, 6.428], [5.073, 6.066, 6.582], [10.054, 2.414, 6.072], [7.289, 5.469, 13.555], [4.25, 1.351, 12.889], [4.319, 1.772, 9.643], [2.572, 4.221, 12.432], [5.875, 2.416, 5.791], [7.478, 7.368, 6.62], [3.532, 6.531, 6.622], [8.811, 2.454, 8.702], [1.879, 8.826, 12.323], [6.568, 6.095, 7.157], [8.956, 3.816, 9.536], [8.898, 9.524, 13.147], [1.804, 2.379, 15.344], [2.935, 6.519, 8.143], [3.287, 2.828, 10.379], [10.207, 0.818, 5.734], [3.209, 9.513, 6.606], [3.497, 5.29, 10.198], [9.776, 10.316, 12.088], [9.644, 1.409, 12.222], [2.961, 3.51, 15.277], [8.969, 1.152, 9.586], [2.65, 5.409, 5.808], [6.499, 6.269, 8.778], [5.645, 1.735, 10.593], [4.184, 0.282, 6.23], [2.167, 3.931, 6.349], [0.819, 5.397, 9.743], [8.343, 9.506, 8.247], [10.048, 2.59, 7.682], [7.769, 6.715, 9.789], [5.117, 3.761, 12.011], [9.527, 10.202, 9.144], [8.747, 5.873, 10.838], [0.786, 3.398, 5.646], [3.7, 4.145, 11.319], [3.679, 0.218, 13.971], [9.753, 9.562, 10.606], [2.285, 8.699, 10.737], [5.999, 6.451, 13.729], [2.064, 4.099, 7.984], [3.438, 9.328, 9.785], [3.161, 9.384, 13.17], [1.741, 9.798, 6.01], [9.935, 4.79, 10.411], [8.673, 8.107, 7.452], [3.147, 9.31, 8.208], [6.559, 7.811, 14.488], [4.817, 8.622, 10.202], [5.819, 8.336, 11.459], [3.262, 2.797, 5.945], [2.335, 5.307, 9.054], [7.231, 7.882, 10.746], [6.83, 1.999, 13.145], [5.553, 2.157, 12.207], [6.049, 9.61, 12.379], [0.245, 10.005, 6.544], [3.939, 2.739, 24.463], [5.062, 2.645, 20.795], [5.45, 4.539, 19.041], [1.497, 2.738, 24.524], [9.074, 1.26, 20.401], [2.647, 4.488, 24.098], [9.147, 7.987, 22.509], [0.992, 9.8, 19.289], [0.058, 6.237, 22.999], [9.188, 9.743, 24.46], [5.004, 6.33, 20.876], [2.85, 4.102, 18.384], [2.607, 6.14, 20.166], [4.996, 9.724, 20.802], [0.064, 4.269, 18.773], [9.187, 2.742, 24.462], [6.746, 2.74, 24.517], [2.646, 0.987, 24.097], [6.426, 0.99, 22.699], [7.765, 6.086, 20.877], [7.893, 4.489, 24.091], [3.727, 4.438, 20.289], [1.497, 9.736, 24.522], [0.06, 2.739, 22.993], [9.149, 0.996, 22.506], [1.291, 2.657, 18.786], [3.593, 0.953, 20.415], [6.462, 6.582, 17.265], [2.227, 8.317, 18.702], [10.03, 9.73, 20.834], [2.646, 7.986, 24.099], [1.222, 2.248, 16.805], [8.215, 7.789, 17.365], [5.308, 6.24, 22.989], [6.422, 4.49, 22.7], [7.893, 7.989, 24.091], [1.198, 7.532, 12.953], [6.255, 2.501, 19.03], [3.899, 0.99, 22.512], [7.373, 8.318, 19.516], [6.746, 6.24, 24.515], [3.939, 9.742, 24.469], [9.098, 7.74, 20.406], [3.898, 7.994, 22.512], [3.515, 7.968, 20.366], [7.896, 0.99, 24.089], [1.175, 0.989, 22.708], [0.062, 9.737, 22.993], [10.44, 6.291, 20.829], [9.246, 4.639, 20.288], [2.529, 2.75, 20.509], [5.309, 2.739, 22.99], [2.782, 6.421, 16.381], [9.209, 7.862, 15.747], [0.899, 10.147, 12.41], [1.173, 4.49, 22.712], [1.499, 6.237, 24.53], [3.942, 6.24, 24.466], [6.784, 9.325, 17.071], [6.747, 9.74, 24.517], [4.875, 7.976, 18.803], [2.37, 9.706, 20.826], [9.144, 4.496, 22.507], [3.895, 4.494, 22.509], [9.188, 6.239, 24.471], [7.974, 3.086, 19.919], [1.174, 7.984, 22.71], [6.037, 9.772, 18.962], [5.308, 9.74, 22.994], [6.411, 6.359, 19.383], [7.371, 0.682, 19.499], [6.424, 7.991, 22.7], [4.683, 7.901, 16.276], [0.644, 2.794, 14.253], [9.114, 7.177, 13.612], [10.319, 2.812, 20.896], [8.635, 6.176, 18.662], [4.694, 10.179, 15.08], [1.277, 6.241, 18.193], [4.788, 5.919, 14.664], [9.974, 8.389, 18.594], [10.297, 1.033, 18.896], [4.674, 4.354, 16.624], [6.954, 10.185, 14.367], [1.398, 2.134, 12.164], [8.877, 3.563, 13.555], [10.149, 5.325, 14.357], [6.224, 2.809, 17.104], [2.388, 0.995, 14.603], [4.885, 0.934, 18.775], [1.952, 5.553, 14.281], [2.289, 0.788, 18.851]]}, "structure_after_r2SCAN": {"cell_angstrom": [10.5, 10.5, 30.0], "elements": "O O O O O Si Si O O O O O O O Si O O Si O O O Si Si Si Si O O Si O O O Si O Si O O O O O O O Si O O O Si O Si O O Si Si O O Si O Si O O Si Si O O O Si O Si O O Si O Si O O O O Hf Hf O Hf Hf O O O O O O O O Hf O O Hf Hf O Hf O Hf Hf O O O Hf O Hf Hf O Hf O Hf O O O O Hf O Hf Hf O Hf O Hf O Hf O O O O O O O O O O O O O O O Hf Hf Hf O O La O Pm O O O La O O O La Pm Pm La O O O O Pm O", "tags": "00010000110000011110000101110100111110010010011010111110110100111001111021121221221111122221212221111121122211212212122211121112221211222121211211111111111111111111", "positions_angstrom": [[8.595, 2.858, 5.47], [7.49, 2.323, 7.78], [4.572, 2.184, 8.065], [10.389, 3.908, 11.603], [8.938, 7.068, 8.722], [7.246, 3.088, 6.371], [4.482, 1.883, 6.475], [7.182, 4.684, 6.654], [5.384, 7.044, 12.185], [3.492, 0.435, 9.996], [0.291, 10.341, 8.135], [3.583, 8.041, 6.018], [9.866, 8.601, 6.428], [5.073, 6.066, 6.582], [10.054, 2.414, 6.072], [7.35, 5.542, 13.411], [4.204, 1.376, 12.781], [4.321, 1.769, 9.637], [2.548, 4.216, 12.391], [5.875, 2.416, 5.791], [7.478, 7.368, 6.62], [3.532, 6.531, 6.622], [8.811, 2.454, 8.702], [1.9, 8.867, 12.303], [6.568, 6.095, 7.157], [8.926, 3.857, 9.471], [8.958, 9.539, 13.148], [1.736, 2.445, 15.218], [2.935, 6.519, 8.143], [3.268, 2.808, 10.372], [10.207, 0.818, 5.734], [3.209, 9.513, 6.606], [3.506, 5.271, 10.182], [9.812, 10.336, 12.068], [9.654, 1.42, 12.144], [2.832, 3.629, 15.128], [8.973, 1.155, 9.58], [2.65, 5.409, 5.808], [6.499, 6.269, 8.778], [5.668, 1.755, 10.549], [4.184, 0.282, 6.23], [2.167, 3.931, 6.349], [0.812, 5.447, 9.698], [8.343, 9.506, 8.247], [10.048, 2.59, 7.682], [7.78, 6.706, 9.79], [5.123, 3.758, 11.98], [9.527, 10.202, 9.144], [8.775, 5.865, 10.83], [0.786, 3.398, 5.646], [3.694, 4.123, 11.305], [3.677, 0.281, 13.907], [9.772, 9.557, 10.595], [2.359, 8.677, 10.743], [6.06, 6.513, 13.601], [2.064, 4.099, 7.984], [3.477, 9.33, 9.771], [3.164, 9.388, 13.197], [1.741, 9.798, 6.01], [9.949, 4.786, 10.352], [8.673, 8.107, 7.452], [3.147, 9.31, 8.208], [6.672, 7.863, 14.335], [4.89, 8.652, 10.094], [5.862, 8.392, 11.377], [3.262, 2.797, 5.945], [2.335, 5.307, 9.054], [7.294, 7.913, 10.719], [6.804, 1.953, 13.13], [5.55, 2.148, 12.164], [6.051, 9.677, 12.28], [0.245, 10.005, 6.544], [3.828, 2.862, 24.214], [4.969, 2.757, 20.554], [5.35, 4.646, 18.822], [1.386, 2.861, 24.275], [8.98, 1.377, 20.158], [2.536, 4.61, 23.849], [9.036, 8.11, 22.26], [0.908, 9.919, 19.053], [-0.053, 6.36, 22.75], [9.077, 9.866, 24.211], [4.9, 6.47, 20.624], [2.737, 4.228, 18.172], [2.511, 6.273, 19.924], [4.914, 9.837, 20.535], [-0.041, 4.405, 18.516], [9.076, 2.865, 24.213], [6.635, 2.863, 24.268], [2.535, 1.11, 23.848], [6.316, 1.113, 22.45], [7.66, 6.21, 20.645], [7.782, 4.612, 23.842], [3.623, 4.563, 20.054], [1.386, 9.859, 24.273], [-0.051, 2.862, 22.744], [9.038, 1.119, 22.257], [1.176, 2.786, 18.624], [3.515, 1.064, 20.17], [6.371, 6.668, 17.04], [2.146, 8.45, 18.447], [9.936, 9.85, 20.593], [2.535, 8.109, 23.85], [1.114, 2.32, 16.654], [8.163, 7.843, 17.14], [5.197, 6.363, 22.74], [6.311, 4.613, 22.451], [7.782, 8.111, 23.842], [1.161, 7.591, 12.913], [6.174, 2.61, 18.816], [3.788, 1.113, 22.263], [7.28, 8.426, 19.268], [6.635, 6.363, 24.266], [3.828, 9.865, 24.22], [8.995, 7.865, 20.184], [3.787, 8.116, 22.264], [3.426, 8.096, 20.112], [7.785, 1.113, 23.84], [1.064, 1.112, 22.459], [-0.049, 9.86, 22.744], [10.332, 6.412, 20.58], [9.14, 4.764, 20.034], [2.443, 2.869, 20.301], [5.198, 2.862, 22.742], [2.692, 6.534, 16.104], [9.328, 7.735, 15.644], [0.956, 10.217, 12.332], [1.062, 4.613, 22.463], [1.388, 6.36, 24.281], [3.831, 6.363, 24.217], [6.798, 9.433, 16.799], [6.636, 9.863, 24.268], [4.788, 8.109, 18.53], [2.274, 9.819, 20.589], [9.033, 4.618, 22.258], [3.784, 4.616, 22.26], [9.077, 6.362, 24.222], [7.898, 3.191, 19.675], [1.064, 8.107, 22.462], [5.97, 9.89, 18.689], [5.197, 9.863, 22.745], [6.313, 6.477, 19.148], [7.283, 0.791, 19.262], [6.313, 8.114, 22.452], [4.589, 7.987, 16.066], [0.57, 2.75, 14.114], [9.126, 7.203, 13.544], [10.244, 2.931, 20.628], [8.526, 6.253, 18.44], [4.752, 10.3, 14.98], [1.159, 6.373, 17.946], [4.825, 5.997, 14.51], [9.883, 8.484, 18.368], [10.196, 1.141, 18.66], [4.588, 4.454, 16.442], [6.958, 10.189, 14.247], [1.378, 2.157, 12.118], [8.886, 3.577, 13.453], [10.197, 5.34, 14.138], [6.163, 2.932, 16.901], [2.391, 1.063, 14.53], [4.803, 1.043, 18.523], [1.914, 5.625, 14.117], [2.197, 0.916, 18.636]]}, "notes_on_the_results": {"known_limit": "Where our DFT code holds a lanthanide's 4f shell in the core, it uses pslibrary's PAW files with an added f projector. That projector was set by agreement with VASP, so a repeat in VASP isn't wholly independent. "}, "run_times": ["melt and quench of 2 cells with the learned potential PET-MAD, 64 runs (164 atoms): 2,078 to 4,706 s each on 4 vCPUs (AMD EPYC, Intel Xeon).", "r²SCAN relaxation in our DFT code, 128 runs (164 atoms): 149 to 1,070 s each on 16 vCPUs (AMD EPYC, Intel Xeon).", "HSE06 single point in our DFT code, 4 runs (164 atoms): 526 to 915 s each on 16 vCPUs (AMD EPYC, Intel Xeon)."]}